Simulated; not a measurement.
{"formula": "YAg4Zn2", "space_group": "I4/mmm", "property": "plasma frequency and Fermi velocity", "method": {"name": "r²SCAN", "program": "The DFT code and BoltzTraP2 26.3.1", "known_error": "In our tests on 28 metals, its plasma frequencies missed the measured ones by 13% in the median and were mostly too high, most of all in the magnets Fe and FeSn, at 1.7 and 2.6 times the measured."}, "notes": ["BoltzTraP2 interpolated the bands from 434 irreducible k-points. The sums over the Fermi surface are at 300 K, without spin–orbit coupling. The plasma frequency is Drude's, unscreened. All electrons are taken to have one mean free path λ, which isn't calculated. Correlations that make electrons heavier are left out."], "structure": {"cell": {"a": 6.945, "c": 5.246}, "sites": [["Y", "2a", 0, 0, 0], ["Ag", "8h", 0.3032, 0.3032, 0], ["Zn", "4d", 0, 0.5, 0.25]], "relaxed_in": "r²SCAN", "starting_structure": "a calculated one from the Alexandria database"}, "values": {"plasma_frequency_eV": 5.35, "rms_fermi_velocity_1e5_m_per_s": 6.52, "resistivity_times_mean_free_path_1e-16_ohm_m2": 12.2, "lowest_plasma_frequency_eV": 5.17, "highest_plasma_frequency_eV": 5.45, "resistivity_times_mean_free_path_along_best_axis_1e-16_ohm_m2": 11.7, "resistivity_times_mean_free_path_along_worst_axis_1e-16_ohm_m2": 13.3}, "ground_state": {"method": "r²SCAN", "program": "dft", "energy_above_hull_meV_per_atom": 46, "magnetic_order": "none"}, "notes_on_the_results": {"notes": ["The plasma frequency is 5.45 eV in the ab plane and 5.17 along c, with a root mean square of 5.35. On their own k-mesh, these sums have 0.47 states per eV and atom at the Fermi level.", "The resistivity times λ is 11.7 × 10⁻¹⁶ Ω m² in the ab plane and 13.3 along c, with a harmonic mean of 12.2."]}, "run_times": {"this_property": ["r²SCAN single point with band energies, 2 runs (7 atoms, 320 k-points): 11 s (bands at 75 k-points) and 17 s (bands at 196 k-points) on 4 vCPUs (AMD EPYC).", "r²SCAN single point with band energies, 3 runs (7 atoms, 320 k-points): from 11 s (bands at 320 k-points) to 14 s (bands at 434 k-points) on 16 vCPUs (AMD EPYC), summing to 38 s.", "BoltzTraP2, band interpolation and Boltzmann transport, 3 runs (7 atoms, 4 bands): from 9 s (196 irreducible k-points) to 16 s (75 irreducible k-points) on 4 vCPUs, summing to 39 s.", "Together these used 15 vCPU-minutes."]}}